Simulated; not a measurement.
{"formula": "LaBiO2Te", "space_group": "I4mm", "property": "band gap", "method": {"name": "HSE06, without phonons or spin–orbit coupling, but for the values that name the coupling", "program": "dft", "known_error": "In our tests on 56 compounds of Tl, Pb or Bi, HSE06 without spin–orbit coupling missed the measured gap by 0.5 eV on average, and was usually too wide."}, "notes": ["HSE06's band edges were sought on its k-mesh, at points where the ground state's bands lie at or near their edges, and where its own levels pointed to a narrower gap. So a place that symmetry doesn't fix is usually taken from those bands, and is only rough.", "The change that spin–orbit coupling makes to the gap is from HSE06 made self-consistent with it.", "In our tests on 16 gaps under 4 eV, HSE06 with the coupling was 0.2 eV narrower than measured on average, and it can be 1 eV narrower in an ionic crystal.", "Coordinates of k are in the reciprocal axes of the conventional cell."], "values": {"band_gap_eV": 1.39, "gap_type": "indirect", "valence_top_at": "near k = (0.45, 0, 1)", "conduction_bottom_at": "zone-boundary point k = (0, 0, 1)", "least_direct_gap_eV": 1.79, "least_direct_gap_at": "zone-boundary point k = (0, 0, 1)", "band_gap_with_spin_orbit_eV": 1.01, "least_direct_gap_with_spin_orbit_eV": 1.16}, "structure": {"cell": {"a": 4.068, "c": 12.886}, "sites": [["La", "2a", 0, 0, 0], ["Bi", "2a", 0, 0, 0.3128], ["O", "4b", 0, 0.5, 0.4005], ["Te", "2a", 0, 0, 0.6516]], "relaxed_in": "r²SCAN", "starting_structure": "a calculated one from the Open Quantum Materials Database"}, "ground_state": {"method": "r²SCAN", "program": "dft", "energy_above_hull_meV_per_atom": 51, "band_gap_eV": 1.15, "band_gap_with_spin_orbit_eV": 0.75, "magnetic_order": "none"}, "run_times": {"this_property": ["HSE06 single point with band energies, 2 runs (5 atoms): 7 s (32 k-points, bands at 1 k-point) and 13 s (147 k-points, bands at 3 k-points) on 16 vCPUs (AMD EPYC).", "HSE06+SOC single point with band energies (5 atoms, 32 k-points, bands at 1 k-point): 20 s on 16 vCPUs (AMD EPYC).", "Together these used 11 vCPU-minutes."]}}